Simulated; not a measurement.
{"formula": "Mg4Se3S", "space_group": "Pmn2_1", "property": "point defect", "of": {"defect": "Br on Se's site", "site": ["Se", "2a", 0, 0.163, 0.6161]}, "method": {"name": "r²SCAN+rVV10 supercell at one k-point, searched from several starting structures in PBEsol, corrected for its size, and set against HSE06's band edges", "program": "VASP 6.6.1, with our DFT code for the band edges and the permittivity, and pydefect 0.10.1 for the correction", "known_error": "Twenty donors' levels were 0.15 eV from measured ones on average, but the seven deeper than 0.1 eV were 0.4 off and the worst 1.4; formation energies were 0.5 eV off for Schottky and Frenkel pairs, nearly all in halides, and a like calculation of neutral oxygen vacancies was 0.8 eV off."}, "notes": ["Charges from +1 to −1 were calculated, in a supercell of 48 atoms whose images lie 9.8 Å apart. There, at one mean-value k-point, away from Γ, VASP relaxed eleven defect structures with PBEsol, and then, with r²SCAN+rVV10, the best at each charge that the defect held. A relaxation stops, often at its first step in the second functional, once it is predicted to gain under 4 meV more in the first or 8 meV in the second, and that gain is counted. One that runs out of steps may have up to 50 meV left. The size correction (after Kumagai and Oba) uses a static permittivity of 6.4 to 7.0 by axis. Of two sites it is on the one that is lowest at a charge of +1, by 0.01 eV in PBEsol. Its other charges were started only there, and on another site its levels may differ.", "The remaining notes are on the crystal's structure and ground state.", "The gap in r²SCAN+rVV10 is typically 20 to 30% too narrow, by our tests."], "caution": "Some of these results are doubtful; see the notes after them.", "values": {"host_band_gap_eV": 3.86, "stable_charges": [1, 0], "further_charges_may_be_stable": true, "transition_levels": [{"charges": "+1/0", "above_valence_band_eV": null, "below_conduction_band_eV": null}], "formation_energy_with_fermi_level_at_valence_band_top_eV": {"+1": -2.24, "0": null, "-1": 5.96}, "formation_energy_with_fermi_level_in_mid_gap_eV": -0.31, "growth_for_these_energies": {"favours_the_defect": "most", "chemical_potentials_from_elements_at_0_K_eV": {"Br": -2.56, "Se": -2.95}, "in_equilibrium_with": ["the phases into which the crystal would decompose, in its place", "elemental Mg", "solid MgS from the Materials Project", "solid MgBr₂ from the Materials Project"]}}, "structure": {"cell": {"a": 8.323, "b": 7.207, "c": 6.699}, "sites": [["Mg", "2a", 0, 0.1541, 0], ["Mg", "2a", 0, 0.8302, 0.4823], ["Mg", "4b", 0.2429, 0.6712, 0.0006], ["Se", "2a", 0, 0.163, 0.6161], ["Se", "4b", 0.2492, 0.3322, 0.1167], ["S", "2a", 0, 0.8316, 0.1162]], "relaxed_in": "r²SCAN+rVV10", "starting_structure": "a calculated one from the Alexandria database"}, "ground_state": {"method": "r²SCAN+rVV10", "program": "our DFT code", "energy_above_hull_meV_per_atom": 29, "magnetic_order": "none"}, "notes_on_the_results": {"notes": ["Aligned by the mean electrostatic potential, HSE06's valence-band top lies 0.36 eV below r²SCAN+rVV10's, and its conduction-band bottom 0.03 eV above r²SCAN+rVV10's, whose gap is 3.47 eV with the supercell's settings. Unless it is said below, a deep level stays put while those edges move, so its depth changes by that edge's shift.", "The level (+1/0) isn't settled: at a charge of 0, the search for a trapped electron found only one that has at most a quarter of its orbital on any one atom, and whose depth this method can't give. It isn't known whether the defect can turn negative.", "At a charge of +1, it has 4 Mg at 2.73 to 2.91 Å, where Se had 4 Mg at 2.57 Å.", "At a charge of −1 it or the atoms near it can rearrange, but the best such structure that was found misses being stable by 0.56 eV where it comes nearest: it has 4 Mg at 2.58 to 3.07 Å, where Se had 4 Mg at 2.57 Å, and lies 0.9 Å off the site, and 3 Mg atoms have moved 0.6 to 0.8 Å off their sites.", "These energies put the crystal 29 meV per atom above its competing phases of other formulas, which is within the functional's error, so it is taken as level with them, which narrows the chemical potentials' range or fixes them.", "These further numbers aren't settled. A state at a charge of 0 isn't counted, since a carrier might trap itself more deeply. If it is counted, then by r²SCAN+rVV10's own states, at +1, 0 and −1, (+1/0) lies 0.18 eV inside the conduction band. At a charge of 0 the search for a trapped electron found one that is bound by 0.15 eV, but only 20% of it lies on its leading atom. The distortion that traps the electron costs 1.43 eV, so that its light would peak at 2.28 eV.", "These numbers aren't settled, and are only for information. With the Fermi level at the valence-band top, the formation energy came out at 1.54 eV or less at a charge of 0. A bound isn't a run's energy, but that of the next charge with a weakly bound carrier added.", "Br₂ is taken as no richer than at 1000 K and 1 bar, and all else is at 0 K. With the Fermi level less than 2.24 eV above the valence-band top its energy is below zero, so it would form until it had pushed the Fermi level back.", "Only the nearest neighbours are listed, so longer bonds may be left out. HSE06 often makes so wide a gap too narrow, by a few tenths of an eV or, in the widest, by over 2 eV, so levels may lie further from one edge or both than is given, and one just inside the true gap may be missed. The edges' error also passes into the formation energies of charged states, and of those with a shallow or localised carrier.", "The remaining notes are on the crystal's structure and ground state.", "Learned potentials relaxed some other structures of this formula and put them higher, and DFT didn't calculate them, so one may still be lower."]}, "run_times": {"this_property": ["Our DFT code, r²SCAN single point, 2 runs (16 atoms): 16 s (24 k-points) and 39 s (96 k-points) on 4 vCPUs (AMD EPYC).", "Our DFT code, r²SCAN single point with band energies (16 atoms, 24 k-points, bands at 72 k-points): 21 s on 16 vCPUs (AMD EPYC).", "Our DFT code, r²SCAN single point with band energies, 3 runs (16 atoms): from 16 s (24 k-points, bands at 5 k-points) to 25 s (54 k-points, bands at 4 k-points) on 4 vCPUs (AMD EPYC), summing to 60 s.", "Our DFT code, HSE06 single point (16 atoms, 3×3×3 k-mesh): 69 s on 16 vCPUs (AMD EPYC).", "Our DFT code, r²SCAN DFPT Γ-point phonons, permittivity and Born charges with their ground state (16 atoms, 24 k-points, further k-points of its own for the field's response): 83 s on 16 vCPUs (AMD EPYC).", "pydefect, finite-size charge corrections, 13 runs: 2 to 4 s each on 4 vCPUs, summing to 31 s.", "Its runs, timed or not, include those on the perfect crystal, and any on an element, but not those behind its hull of competing phases."]}}